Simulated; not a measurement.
{"formula": "Rb2Y2HfS6", "space_group": "C2/m", "property": "relaxed structure and formation energy", "method": {"name": "r²SCAN+rVV10", "program": "dft"}, "notes": ["A learned potential took the relaxation's first steps, and DFT finished it. No distortion of lower symmetry was looked for, except any that an order of spins or orbitals brings, so the crystal may be unstable against one.", "The values with spin–orbit coupling rest on a further run, with no atom moved. All the others leave it out.", "The hull is built from a list of measured and predicted phases of these elements, in the same method. Most of those were relaxed by a learned potential and then loosely by DFT, which in a few left the potential's cell as it was.", "In our tests the cohesive energies of 22 transition metals missed by 0.4 eV per atom on average, and a compound carries its elements' errors in proportion.", "A label such as S1 counts that element's sites, in the structure's order.", "Our list of phases has no other structure of this formula, so none was compared.", "The gap in r²SCAN+rVV10 is typically 20 to 30% too narrow, by our tests."], "structure": {"cell": {"a": 6.774, "b": 11.653, "c": 8.091, "beta": 106.72}, "sites": [["Rb", "4g", 0, 0.1709, 0], ["Y", "4h", 0, 0.3335, 0.5], ["Hf", "2c", 0, 0, 0.5], ["S", "4i", 0.2492, 0, 0.3134], ["S", "8j", 0.2223, 0.1573, 0.6877]], "relaxed_in": "r²SCAN+rVV10", "before_relaxation": {"source": "a calculated one from the Alexandria database", "space_group": "C2/m", "cell": {"a": 6.83, "b": 11.734, "c": 8.208, "beta": 106.54}, "sites": [["Rb", "4g", 0, 0.1702, 0], ["Y", "4h", 0, 0.3334, 0.5], ["Hf", "2c", 0, 0, 0.5], ["S", "4i", 0.2492, 0, 0.3159], ["S", "8j", 0.2208, 0.1572, 0.6853]]}}, "values": {"formation_energy_eV_per_atom": -2.092, "energy_above_hull_meV_per_atom": 0, "cohesive_energy_eV_per_atom": 5.32, "band_gap_eV": 2.41, "gap_is_direct": false, "least_direct_gap_eV": 2.71, "density_g_per_cm3": 3.91, "volume_Å3_per_atom": 27.8, "magnetic_order": "none", "formation_energy_with_spin_orbit_eV_per_atom": -2.091, "band_gap_with_spin_orbit_eV": 2.36, "least_direct_gap_with_spin_orbit_eV": 2.71, "dimensions_of_bonding": 3, "is_polar": false, "nearest_neighbours_Å": {"Hf–S": 2.57, "Y–S": 2.73, "Rb–S": 3.28}, "neighbours": {"Rb": "6 S (2 at 3.28, 2 at 3.30 and 2 at 3.35 Å)", "Y": "6 S (4 at 2.73 and 2 at 2.74 Å) [YS₆ octahedron, angles 82 to 95°]", "Hf": "6 S at 2.57 Å [HfS₆ octahedron]", "S1": "1 Hf at 2.57 Å, 2 Y at 2.73 Å and 2 Rb at 3.28 Å", "S2": "1 Hf at 2.57 Å, 2 Y at 2.73 and 2.74 Å and 2 Rb at 3.30 and 3.35 Å"}, "shortest_distances_of_other_pairs_Å": {"Rb–Rb": 3.86, "Y–Y": 3.88, "Y–Hf": 3.89}, "lowest_mixture_of_other_formulas": [{"formula": "Rb3Y3HfS8", "space_group": "R-3m", "share_of_atoms": 0.909, "formation_energy_eV_per_atom": -2.113, "structure_is_from": "Alexandria"}, {"formula": "HfS2", "space_group": "P-3m1", "share_of_atoms": 0.091, "formation_energy_eV_per_atom": -1.806, "structure_is_from": "the Materials Project"}], "energy_above_that_mixture_meV_per_atom": -7}, "notes_on_the_results": {"notes": ["Through its 6 S, Y shares edges with 3 Y and 3 Hf. Through its 6 S, Hf shares edges with 6 Y. That count leaves out Rb.", "The formation energy is relative to bcc Rb, hcp Y (ferromagnetic in r²SCAN+rVV10, unlike the real metal; the moments lower that metal by about 40 meV per Y atom), hcp Hf and orthorhombic S₈.", "The relaxed crystal is itself among the listed phases, one from Alexandria.", "No moments survive from a start with parallel spins.", "The band gap is indirect, from Γ to the zone-boundary point k = (0, 1, 0). The least direct gap lies at the zone-boundary point k = (0, 1, 0). Here k is in the reciprocal axes of the conventional cell."], "on_the_method": {"known_error": "On compounds with a large volume per atom in our tests, it missed measured formation enthalpies by 0.06 eV per atom and volumes by 1.7% on average. Its competing phases and elements may have used any of our builds. Put on one zero, their energies agreed within 0.13 meV per atom in nine of ten, but about one magnetic run in fifty ended in another state."}}, "run_times": {"relaxation_and_ground_state": ["The learned potential PET-MAD, first guess at the structure, which DFT may not use (11 atoms): 11 s on 4 vCPUs (Intel Xeon).", "r²SCAN+rVV10 single point, 2 runs (11 atoms): 12 s (3×3×3 k-mesh) and 18 s (30 k-points, spin-polarised) on 4 vCPUs.", "r²SCAN+rVV10 single point (11 atoms, 180 k-points): 8 s on 16 vCPUs (AMD EPYC).", "r²SCAN+rVV10 relaxation (11 atoms, 30 k-points, 5 steps): 10 s on 16 vCPUs (AMD EPYC).", "r²SCAN+rVV10 single point with band energies (11 atoms, 30 k-points, bands at 76 k-points): 8 s on 16 vCPUs (AMD EPYC).", "r²SCAN+rVV10 single point with band energies (11 atoms, 30 k-points, bands at 10 k-points): 11 s on 4 vCPUs (AMD EPYC).", "r²SCAN+rVV10+SOC single point with band energies (11 atoms, 3×3×3 k-mesh, bands at 11 k-points): 10 s on 16 vCPUs (AMD EPYC).", "Together these used 13 vCPU-minutes."]}}